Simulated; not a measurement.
{"formula": "Y4Au3Si", "space_group": "Pmm2", "property": "optical response and colour of a metal", "method": {"name": "r²SCAN", "program": "dft", "known_error": "In our tests on 21 metals, its reflectance near 633 nm missed the measured one by 4 percentage points in the median, but by 19 to 28 in copper, TiN and AuAl₂, and in an earlier test by 38 in VN."}, "notes": ["The spectrum is that of independent particles, without local fields or spin–orbit coupling. The free electrons' damping isn't calculated, but taken as 0.1 eV. The transitions between bands are smeared by 0.1 eV, and their lifetimes, which would smooth peaks and dips, are left out.", "A reflectance is a flat surface's at normal incidence, and the colour is that of its mirror reflection in daylight. They and ε are means over polarisations. The film is free-standing and has that mean ε, and the sunlight is AM1.5G. The sphere is far smaller than the wavelength, and a value for a range is a mean over photon energy.", "r²SCAN puts the filled d bands of Au too high, so any transitions from them begin too low, in a true metal by some tenths of an eV.", "The lowest plasmon is taken as the first energy at which ε₁ rises through zero with an ε₂ under 2, or under 5 if that zero is sharp. The strongest peak of energy loss can lie far higher. Over 8 eV ε₁ often grazes zero, so the plasmon can be many eV wide, and another zero could have counted. Its energy hasn't been tested against measurement."], "values": {"unscreened_plasma_energy_of_free_electrons_eV": 2.96, "least_unscreened_plasma_energy_over_polarisations_eV": 1.31, "polarisation_of_plasmon_and_onset": "along a", "lowest_plasmon_eV": 13.21, "interband_onset_eV": null, "reflectance_percent": {"450 nm": 45, "550 nm": 49, "633 nm": 55, "650 nm": 56}, "permittivity_at_633_nm": {"ε1": -4.5, "ε2": 13}, "interband_ε2": {"0.5 eV": 71, "0.75 eV": 36, "1 eV": 25, "1.25 eV": 25, "1.5 eV": 24, "2 eV": 13, "3 eV": 6.4, "5 eV": 8.1}, "plasmonic_quality_−ε1/ε2_at_633_nm": 0.33, "colour_CIELAB": {"L*": 76, "a*": 0, "b*": 6, "C*": 6}, "sunlight_absorbed_by_an_opaque_piece_percent": 44, "daylight_through_a_10_nm_film_percent": 35, "width_of_hyperbolic_range_eV": 0.0, "absorption_of_a_small_sphere_in_water_um2_per_um3": {"400 to 700 nm": 26, "700 to 1350 nm": 6.0}, "mean_interband_ε2_from_800_to_2500_nm": 32}, "structure": {"cell": {"a": 3.945, "b": 4.348, "c": 11.035}, "sites": [["Y", "1a", 0, 0, 0], ["Y", "1b", 0, 0.5, 0.2732], ["Y", "1c", 0.5, 0, 0.4949], ["Y", "1d", 0.5, 0.5, 0.7799], ["Au", "1a", 0, 0, 0.7278], ["Au", "1b", 0, 0.5, 0.5475], ["Au", "1c", 0.5, 0, 0.2158], ["Si", "1d", 0.5, 0.5, 0.0566]], "relaxed_in": "r²SCAN", "starting_structure": "a guess, made by putting other elements into a known structure and scaling its cell"}, "ground_state": {"method": "r²SCAN", "program": "dft", "energy_above_hull_meV_per_atom": 32, "magnetic_order": "none"}, "notes_on_the_results": {"notes": ["The free electrons' plasma energy is 2.96 eV (4.0 along a, 2.9 along b and 1.3 along c). The plasmon is given for light polarised along a, where the crystal conducts best. That polarisation's ε₁ first rises through zero at 3.44 eV, but with an ε₂ of 5.5 that is too damped to count as a plasmon. The lowest zero that is sharp, or has little loss, is the plasmon at 13.21 eV.", "Up to 8 eV, the mean ε₂ of the transitions between bands has a local peak of 8.7 at 4.9 eV. For light polarised along a, the ε₂ of the transitions between bands is already over 1 at 0.3 eV, the lowest energy that is looked at, so no onset is given. A clear window, in which it stays under 1 just above the plasmon, is looked for only where the plasmon lies under 5 eV.", "At 633 nm, depending on the polarisation, it reflects 55% along a, 52% along b and 58% along c, a contrast of 6 points.", "Between 0.5 and 5 eV, a small sphere of it in water absorbs with its most prominent peak at 2.84 eV, where its cross-section for each volume is 41 μm² per μm³ and ε is −0.92 + 5.4i for the polarisation that absorbs most. By 5 eV that cross-section has risen further, to 53. The sphere's plasmon needs ε₁ near −3.5 and a small ε₂.", "From 0.80 eV to 1.52 eV, ε₁ is negative for one polarisation and positive for another, and that is the widest of several such stretches. But to count as hyperbolic it has to be larger in size than ε₂ in both, and no such range is 0.05 eV wide. Within that stretch it comes nearest at 1.00 eV, where ε is −21 + 25i along a, 5.7 + 24i along b and 8.9 + 29i along c."]}, "run_times": {"this_property": ["r²SCAN single point with independent-particle optics (8 atoms, 324 k-points, 162-point k-mesh for the optics, 128 bands, k·p interpolation between the k-points): 89 s on 4 vCPUs (AMD EPYC)."]}}